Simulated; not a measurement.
{"material": "amorphous SiO₂/largely crystalline HfO₂ with an oxide layer of 50% Al and 50% Ce, at 10.9×10¹⁴ cations/cm²", "family": "thinner and thicker dipole layers between amorphous silica and largely crystalline hafnia", "design": {"dopant": "Al", "codopant": "Ce", "share": 50, "cations": 12}, "added_cations_1e14_per_cm2": {"Al": 5.44, "Ce": 5.44}, "method": "Learned potentials made this structure. NEP89 quenched the two films, and PET-MAD relaxed them, and then, with every mass set to 25 u, melted the middle of the stack at 5000 K, held it at 3200 K for 4.5 ps, cooled it to 1400 K in 9 ps and then to 100 K, and relaxed it. r²SCAN at 500 eV (PAW, Γ point, dipole correction) then relaxed it for up to 12 steps, towards 0.12 eV/Å. Atoms tagged 0 stayed where the potentials put them, and those tagged 2 moved as one body. The undoped stacks' and crystalline oxides' values were calculated beforehand in the DFT code, with the same PAW files. A threshold shift is the vacuum step of a blank, which is the same stack with a layer of HfO₂, less this stack's. The blank's layer has as many cations as this one. What HSE06 adds to the blank is taken from a blank with eight. No cell was tested for whether bonds still join the silica to the hafnia.", "check_against_measurements": "At this dose the method failed its check. With La, Al and Y, mean shifts from the blank were 0.37 V off, where predicting no shift gives 0.29, though the three came out in the measured order. From the stack with no layer, which wasn't the check's zero, they were 0.20 V off. The measured values were interpolated or scaled from other doses, and the other elements and quantities are unchecked at this one. Measured with Al alone, in other stacks: +40 mV for each 10¹⁴/cm² (Suarez-Segovia et al., IEEE Electron Device Letters), and +0.12 V for 0.56 nm of its oxide (Zheng et al., IEEE Transactions on Electron Devices, 2022). No measured shift was compared for Ce.", "limits": "There is no silicon channel, gate metal or fixed charge, and the layer was put at the interface by hand. The potentials have no explicit long-range electrostatics. PET-MAD's energies favour large dipoles more than r²SCAN's do, so it probably exaggerates differences between layers. The slab's free faces can set its gap. The melt's height is fixed by an assumed volume for each oxide, which the added thickness mostly repeats.", "note": "This is one small glass. Its step scatters from glass to glass by 0.6 to 1.2 V, depending on the layer, so only the mean of many is a prediction. A state's shares are as the DFT code divides it among the atoms, and another division would give other shares.", "zero_of_the_shifts": "The blank only adds HfO₂ to HfO₂, which should shift nothing, yet its vacuum step lies 0.41 ± 0.05 V from that of the stack with no layer, for an unknown cause. So the zero of these shifts is unsure by about that much, and those from the blank were mostly more negative than the measured ones.", "threshold_shift_of_all_cells_V": {"mean": -0.475, "standard_error": 0.065, "cells": 122, "mean_from_the_stack_with_no_layer": -0.058}, "r2SCAN": {"vacuum_step_hafnia_less_silica_eV": -1.057, "slab_gap_eV": 1.026, "highest_filled_state_shares": {"O": 0.91, "Si": 0.03, "Hf": 0.0, "Ce": 0.06, "Al": 0.0}, "lowest_empty_state_shares": {"O": 0.03, "Si": 0.0, "Hf": 0.0, "Ce": 0.96, "Al": 0.0}, "threshold_shift_V": -0.229, "largest_force_left_eV_per_angstrom": 0.094, "dopants": {"Al": {"effective_coordination_number": 3.95, "oxygen_bond_angstrom": 1.764, "share_of_its_oxygens_on_Si": 0.36, "share_of_its_oxygens_on_Hf": 0.41}, "Ce": {"effective_coordination_number": 4.7, "oxygen_bond_angstrom": 2.226, "share_of_its_oxygens_on_Si": 0.39, "share_of_its_oxygens_on_Hf": 0.35}}, "Si_O_Si_bridges": 40, "oxygens_on_one_Si": 16, "O_O_bonds": 0}, "structure_from_the_learned_potentials": {"cell_angstrom": [10.5, 10.5, 30.0], "elements": "O O Si Si Si Si O Si O O O Si O O O O O O O O Si Si Si Si O O O O O O O Si O O O O O O Si O Si O O O Si Si Si Si O O Si Si Si O O O Si O O O O O O Si Si Si O O O O O O Hf O O O Hf O Hf O O Hf Hf O Hf O O O O Hf O Hf Hf O O O O O O O O O O O O O O O O Hf O O Hf Hf O Hf O O O O Hf Hf Hf O Hf Hf Hf Hf O O O O O O Hf O O O O Hf Hf O O Hf O O Ce O O O Al O O Ce O O Ce O O O O O Al Al O O O O Ce O O Ce Al O Al Al Ce", "tags": "010000111110011101010010010000100010011011011011111011111011000100110000112111222221222122211122112221212111111212222112121212211211222112112121111111111111111111111111111111111", "positions_angstrom": [[1.488, 1.186, 6.844], [2.953, 10.45, 12.068], [5.208, 3.607, 6.188], [2.001, 6.512, 8.409], [0.108, 1.765, 7.539], [2.524, 10.424, 6.618], [0.283, 2.05, 11.829], [10.353, 9.927, 14.051], [7.553, 5.173, 11.262], [3.582, 8.427, 14.094], [7.145, 10.311, 10.756], [10.142, 4.735, 7.839], [2.964, 9.984, 8.137], [0.246, 6.831, 11.789], [3.783, 1.416, 9.949], [4.536, 9.442, 10.07], [0.076, 7.246, 5.045], [1.358, 4.591, 11.047], [6.92, 10.474, 6.057], [8.533, 7.551, 13.046], [5.449, 0.636, 6.391], [6.545, 5.991, 6.33], [8.09, 4.104, 10.159], [3.738, 6.014, 6.053], [5.057, 3.62, 7.805], [5.314, 1.034, 12.168], [7.717, 6.801, 5.574], [5.443, 2.107, 5.711], [2.614, 6.814, 5.221], [1.752, 9.341, 5.687], [2.832, 6.388, 12.38], [5.653, 4.68, 8.868], [9.348, 0.839, 7.029], [1.266, 7.563, 7.413], [8.915, 8.314, 10.513], [9.539, 5.99, 7.018], [3.376, 6.123, 7.638], [5.759, 7.215, 11.806], [9.997, 1.754, 10.404], [9.103, 8.836, 6.16], [7.717, 8.567, 14.056], [0.399, 2.031, 9.116], [10.342, 3.314, 7.058], [10.306, 1.06, 14.184], [6.771, 0.361, 12.245], [9.23, 7.217, 5.974], [4.246, 1.868, 15.713], [9.645, 7.985, 11.93], [5.051, 5.239, 10.26], [9.19, 4.652, 9.139], [3.779, 1.256, 11.59], [4.172, 0.146, 9.016], [5.986, 5.644, 11.612], [7.814, 1.396, 12.914], [2.166, 6.972, 9.949], [10.374, 9.334, 12.534], [1.648, 6.136, 11.291], [7.96, 9.428, 8.254], [3.177, 2.618, 12.16], [9.52, 0.256, 10.098], [6.523, 4.466, 5.762], [3.907, 4.44, 5.625], [3.986, 0.092, 5.871], [8.322, 9.677, 9.849], [1.427, 7.761, 5.796], [8.323, 10.082, 6.827], [6.797, 3.616, 9.382], [9.06, 10.407, 17.619], [5.176, 6.732, 5.863], [1.083, 5.178, 8.449], [6.45, 5.825, 7.981], [5.37, 0.556, 8.01], [7.505, 1.621, 20.822], [5.72, 5.551, 21.241], [7.508, 4.242, 23.133], [6.997, 7.791, 15.246], [1.929, 8.979, 18.725], [9.248, 0.342, 21.274], [7.509, 8.023, 24.512], [0.514, 6.776, 22.93], [4.009, 4.247, 23.142], [5.759, 5.358, 23.416], [4.007, 8.025, 24.518], [0.534, 10.358, 19.556], [5.759, 0.114, 23.425], [0.509, 4.246, 23.142], [9.258, 1.477, 24.905], [9.228, 5.562, 21.373], [2.258, 1.482, 24.912], [4.008, 2.778, 24.536], [5.759, 1.479, 24.902], [0.461, 6.876, 20.729], [7.426, 6.86, 20.701], [2.311, 5.59, 21.197], [2.259, 9.174, 24.949], [2.258, 3.926, 24.955], [2.139, 2.977, 21.197], [1.492, 4.064, 13.736], [9.255, 3.922, 24.954], [0.511, 9.5, 23.132], [4.001, 1.528, 22.949], [1.396, 2.35, 18.915], [2.257, 6.731, 24.896], [7.689, 7.89, 18.925], [7.507, 1.524, 22.947], [5.892, 2.919, 21.176], [7.346, 4.939, 16.072], [5.73, 8.107, 20.848], [2.582, 8.258, 16.836], [5.916, 4.195, 19.599], [0.254, 5.123, 19.437], [3.997, 6.776, 22.932], [9.216, 9.398, 19.541], [0.51, 8.024, 24.517], [5.761, 9.17, 24.944], [2.259, 0.12, 23.43], [7.509, 9.497, 23.126], [2.132, 8.041, 20.663], [8.392, 1.99, 16.234], [4.007, 9.501, 23.132], [2.104, 4.268, 19.593], [0.508, 2.777, 24.537], [3.958, 1.926, 20.968], [9.26, 6.727, 24.884], [0.656, 1.462, 20.808], [9.259, 5.358, 23.416], [2.258, 5.364, 23.421], [5.447, 9.707, 19.561], [5.636, 0.421, 21.272], [5.762, 3.924, 24.955], [6.899, 2.443, 18.864], [2.359, 0.479, 21.35], [5.757, 6.73, 24.883], [0.51, 1.529, 22.95], [7.508, 2.775, 24.533], [3.931, 8.474, 19.092], [7.433, 0.048, 19.536], [9.257, 9.167, 24.942], [4.008, 3.5, 19.47], [7.186, 0.91, 17.501], [9.26, 0.114, 23.425], [6.676, 9.531, 13.215], [7.507, 6.77, 22.928], [3.969, 6.934, 20.481], [9.088, 3.642, 13.892], [5.841, 1.698, 16.143], [0.071, 4.784, 15.157], [4.531, 6.223, 16.133], [5.384, 6.109, 18.852], [2.794, 6.015, 18.661], [2.986, 6.541, 16.965], [9.291, 2.748, 20.45], [1.901, 0.148, 17.432], [4.075, 8.595, 12.064], [8.751, 2.737, 10.762], [3.634, 0.462, 15.254], [6.971, 3.418, 14.91], [4.484, 3.176, 14.721], [1.968, 5.712, 15.751], [3.388, 2.5, 16.919], [8.91, 9.484, 14.694], [4.003, 0.77, 19.235], [2.786, 9.392, 15.382], [1.614, 3.296, 12.146], [6.005, 9.729, 17.603], [1.047, 9.57, 15.028], [0.326, 3.321, 16.448], [9.208, 8.018, 21.026], [10.448, 1.199, 16.639], [7.761, 5.114, 19.415], [5.582, 4.898, 13.016], [6.399, 7.05, 17.139], [2.782, 1.487, 18.148], [0.211, 7.932, 18.904], [9.399, 2.117, 13.111], [9.257, 4.432, 20.03], [3.642, 5.178, 14.186]]}, "structure_after_r2SCAN": {"cell_angstrom": [10.5, 10.5, 30.0], "elements": "O O Si Si Si Si O Si O O O Si O O O O O O O O Si Si Si Si O O O O O O O Si O O O O O O Si O Si O O O Si Si Si Si O O Si Si Si O O O Si O O O O O O Si Si Si O O O O O O Hf O O O Hf O Hf O O Hf Hf O Hf O O O O Hf O Hf Hf O O O O O O O O O O O O O O O O Hf O O Hf Hf O Hf O O O O Hf Hf Hf O Hf Hf Hf Hf O O O O O O Hf O O O O Hf Hf O O Hf O O Ce O O O Al O O Ce O O Ce O O O O O Al Al O O O O Ce O O Ce Al O Al Al Ce", "tags": "010000111110011101010010010000100010011011011011111011111011000100110000112111222221222122211122112221212111111212222112121212211211222112112121111111111111111111111111111111111", "positions_angstrom": [[1.488, 1.186, 6.844], [2.962, 10.401, 12.043], [5.208, 3.607, 6.188], [2.001, 6.512, 8.409], [0.108, 1.765, 7.539], [2.524, 10.424, 6.618], [0.246, 1.95, 11.82], [10.276, 9.748, 13.989], [7.558, 5.125, 11.263], [3.537, 8.239, 14.042], [7.147, 10.229, 10.755], [10.142, 4.735, 7.839], [2.964, 9.984, 8.137], [0.196, 6.726, 11.74], [3.772, 1.411, 9.941], [4.558, 9.447, 10.058], [0.076, 7.246, 5.045], [1.301, 4.493, 10.984], [6.92, 10.474, 6.057], [8.443, 7.45, 12.898], [5.449, 0.636, 6.391], [6.545, 5.991, 6.33], [8.094, 4.069, 10.144], [3.738, 6.014, 6.053], [5.057, 3.62, 7.805], [5.322, 1.058, 12.144], [7.717, 6.801, 5.574], [5.443, 2.107, 5.711], [2.614, 6.814, 5.221], [1.752, 9.341, 5.687], [2.775, 6.244, 12.338], [5.653, 4.68, 8.868], [9.348, 0.839, 7.029], [1.266, 7.563, 7.413], [8.912, 8.224, 10.4], [9.539, 5.99, 7.018], [3.376, 6.123, 7.638], [5.735, 7.124, 11.894], [9.967, 1.696, 10.379], [9.103, 8.836, 6.16], [7.623, 8.43, 13.928], [0.396, 2.005, 9.12], [10.342, 3.314, 7.058], [10.29, 0.882, 14.178], [6.73, 0.284, 12.219], [9.23, 7.217, 5.974], [4.152, 1.682, 15.492], [9.59, 7.885, 11.831], [5.05, 5.22, 10.263], [9.2, 4.641, 9.145], [3.775, 1.213, 11.575], [4.172, 0.146, 9.016], [5.993, 5.578, 11.618], [7.801, 1.293, 12.901], [2.154, 6.937, 9.961], [10.279, 9.246, 12.44], [1.595, 6.035, 11.244], [7.96, 9.428, 8.254], [3.145, 2.576, 12.128], [9.515, 0.198, 10.082], [6.523, 4.466, 5.762], [3.907, 4.44, 5.625], [3.986, 0.092, 5.871], [8.32, 9.624, 9.83], [1.427, 7.761, 5.796], [8.323, 10.082, 6.827], [6.799, 3.606, 9.362], [8.896, 10.179, 17.409], [5.176, 6.732, 5.863], [1.083, 5.178, 8.449], [6.45, 5.825, 7.981], [5.37, 0.556, 8.01], [7.355, 1.376, 20.587], [5.552, 5.294, 20.992], [7.348, 3.976, 22.882], [6.917, 7.573, 15.067], [1.797, 8.805, 18.577], [9.104, 0.092, 21.026], [7.348, 7.757, 24.261], [0.353, 6.511, 22.68], [3.848, 3.982, 22.892], [5.599, 5.093, 23.165], [3.846, 7.76, 24.267], [0.349, 10.186, 19.241], [5.598, -0.151, 23.174], [0.348, 3.981, 22.891], [9.098, 1.212, 24.654], [9.074, 5.292, 21.114], [2.097, 1.216, 24.661], [3.848, 2.512, 24.285], [5.598, 1.214, 24.651], [0.307, 6.626, 20.496], [7.286, 6.587, 20.474], [2.156, 5.33, 20.97], [2.098, 8.909, 24.698], [2.098, 3.661, 24.704], [1.975, 2.722, 20.951], [1.442, 3.962, 13.66], [9.094, 3.657, 24.703], [0.351, 9.235, 22.881], [3.84, 1.263, 22.698], [1.266, 2.112, 18.65], [2.097, 6.466, 24.645], [7.595, 7.626, 18.69], [7.347, 1.259, 22.696], [5.747, 2.677, 20.934], [7.134, 4.731, 15.957], [5.632, 7.85, 20.615], [2.531, 8.082, 16.734], [5.752, 3.936, 19.36], [0.11, 4.876, 19.181], [3.836, 6.511, 22.681], [9.069, 9.152, 19.318], [0.35, 7.759, 24.266], [5.6, 8.904, 24.693], [2.098, -0.146, 23.179], [7.348, 9.231, 22.875], [1.952, 7.796, 20.482], [8.274, 1.82, 16.099], [3.846, 9.236, 22.881], [1.96, 4.032, 19.368], [0.348, 2.512, 24.286], [3.811, 1.676, 20.734], [9.099, 6.462, 24.633], [0.507, 1.229, 20.573], [9.098, 5.092, 23.165], [2.098, 5.099, 23.17], [5.306, 9.45, 19.357], [5.48, 0.176, 21.03], [5.601, 3.658, 24.704], [6.719, 2.173, 18.628], [2.198, 0.208, 21.064], [5.596, 6.464, 24.632], [0.35, 1.264, 22.699], [7.348, 2.51, 24.282], [3.769, 8.251, 18.974], [7.284, -0.21, 19.315], [9.097, 8.902, 24.691], [3.85, 3.234, 19.228], [7.036, 0.648, 17.282], [9.1, -0.152, 23.174], [6.582, 9.46, 13.18], [7.346, 6.505, 22.677], [3.817, 6.691, 20.314], [9.051, 3.511, 13.832], [5.741, 1.442, 15.895], [0.006, 4.69, 15.057], [4.402, 5.998, 15.958], [5.261, 5.882, 18.62], [2.684, 5.789, 18.497], [2.906, 6.369, 16.841], [9.142, 2.494, 20.17], [1.816, -0.045, 17.18], [3.994, 8.488, 11.999], [8.729, 2.684, 10.728], [3.496, 0.304, 15.033], [6.874, 3.206, 14.734], [4.448, 3.0, 14.54], [1.862, 5.588, 15.64], [3.313, 2.33, 16.703], [8.814, 9.329, 14.599], [3.865, 0.524, 18.994], [2.688, 9.224, 15.273], [1.567, 3.197, 12.077], [5.872, 9.443, 17.39], [0.956, 9.232, 14.893], [0.19, 3.182, 16.337], [9.062, 7.769, 20.793], [10.332, 1.069, 16.629], [7.601, 4.844, 19.172], [5.582, 4.742, 12.968], [6.306, 6.826, 16.961], [2.696, 1.293, 17.906], [0.1, 7.72, 18.676], [9.402, 1.962, 13.12], [9.11, 4.181, 19.758], [3.595, 5.05, 14.071]]}, "run_times": ["melt and quench of 2 cells with the learned potential PET-MAD, 64 runs (177 atoms): 2,208 to 4,843 s each on 4 vCPUs (AMD EPYC, Intel Xeon).", "r²SCAN relaxation, 127 runs (177 atoms): 506 to 12,526 s each on 16 vCPUs (AMD EPYC, Intel Xeon).", "HSE06 single point, 4 runs (177 atoms): 598 to 713 s each on 16 vCPUs (AMD EPYC).", "r²SCAN relaxation, with no result as it passed its time limit: 21,604 s on 16 vCPUs (AMD EPYC)."]}